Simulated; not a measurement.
{"formula": "CaGa4", "space_group": "C2/m", "property": "Seebeck coefficient against doping and temperature", "of": {"carriers": "electrons"}, "method": {"name": "Boltzmann equation at a constant relaxation time, on r²SCAN's bands with spin–orbit coupling", "program": "The DFT code and BoltzTraP2 26.3.1", "known_error": "In our tests on six undoped semimetals at 300 K, it had the wrong sign in four, and missed the measured coefficients by 9 to 177 μV/K. In later tests with the DFT code on ScAs and WSi₂, whose bands overlap by over 1 eV, it had the right signs, and missed their small coefficients by up to 7 μV/K. Our only test on a doped crystal whose bands overlap by over 0.1 eV in r²SCAN was Cu₃SbSe₄, which is really a semiconductor, and there it missed measured coefficients by up to 340 μV/K."}, "notes": ["Each mass is that of one parabolic band with as many electrons and the same conductivity or Seebeck coefficient. Those are of the electrons alone, and count the undoped crystal's own among them.", "The values without an axis are for grains of all orientations side by side. In so low a symmetry the axes are the conductivity's principal ones, which are found anew at each doping and temperature.", "While one sign of carrier conducts, the coefficient depends on how the relaxation time changes with energy, and not on its length. The second set of values has scattering in proportion to the density of states, which in doped crystals missed measurements by more, nearly always falling short, and sometimes had the wrong sign. Among undoped semimetals it had the measured sign in CoSi, NbP, NbAs, TaAs and ScAs, but on r²SCAN's bands not in Fe₂VAl.", "Doping only moves the Fermi level in the static crystal's bands, which is crude at 10²¹ per cm³. Phonon drag and polarons are left out, and whether the crystal can be so doped or so heated isn't calculated."], "caution": "Some of these results are doubtful; see the notes after them.", "structure": {"cell": {"a": 6.146, "b": 6.092, "c": 6.07, "beta": 119.13}, "sites": [["Ca", "2a", 0, 0, 0], ["Ga", "4h", 0, 0.2313, 0.5], ["Ga", "4i", 0.4049, 0, 0.7689]], "relaxed_in": "r²SCAN", "starting_structure": "a calculated one from the Materials Project"}, "values": {"seebeck_coefficient_microvolt_per_K": null}, "ground_state": {"method": "r²SCAN", "program": "dft", "energy_above_hull_meV_per_atom": 0, "magnetic_order": "none"}, "notes_on_the_results": {"notes": ["The interpolation misses further points by about 36 meV, which is more than our check allows. So the figures are only a guide, and aren't counted as this crystal's values.", "The undoped crystal's own electrons and holes change the coefficient by 10 μV/K or more up to 10²¹ per cm³ at 300 K, up to 10²¹ at 600 K and up to 10²¹ at 900 K, and the second set's often at heavier doping and lower temperature too. Those values hang on the overlap, and on giving electrons and holes the same relaxation time. r²SCAN can close a real gap.", "The bands have an overlap of 1.18 eV, against an overlap of 1.12 eV without spin–orbit coupling. A narrow gap or an overlap can change much with the method, and these results with it.", "Within 0.3 eV of their bottom, the conduction bands have minima at a point near k = (0.21, 0, −0.17) (2 valleys) and at a point near k = (0, 0.21, 0) (2 valleys, 0.29 eV higher). Here k is in the reciprocal axes of the conventional cell. Valleys with a barrier of under 15 meV between them count as one.", "BoltzTraP2 interpolated the bands from 646 k-points that symmetry leaves distinct, and misses further points in and around the overlap by about 36 meV.", "If the real crystal has a gap, even HSE06 may leave it too narrow or closed, since the structure was relaxed without one, which can move the bonds that set it.", "The undoped values hang on the overlap, and the coefficient above all on the assumption that electrons and holes have the same relaxation time.", "The highest power factor is sought among the dopings of 10¹⁷ to 10²¹ per cm³ that give the coefficient the carriers' own sign, and leave the Fermi level within 0.5 eV of the overlap. At 300, 600 and 900 K it is still rising at one of those limits. At 300, 600 and 900 K its coefficient is under 100 μV/K in size, so the carriers' own conduction of heat would leave a poor thermoelectric."]}, "run_times": {"this_property": ["r²SCAN+SOC single point with band energies, 3 runs (5 atoms, 512 k-points): from 17 s (bands at 113 k-points) to 26 s (bands at 298 k-points) on 16 vCPUs (AMD EPYC), summing to 64 s.", "BoltzTraP2, band interpolation and Boltzmann transport (5 atoms, 7 bands, 646 irreducible k-points): 13 s on 4 vCPUs (Intel Xeon).", "BoltzTraP2, band interpolation and search for valleys (5 atoms, 7 bands, 646 irreducible k-points): 8 s on 4 vCPUs (Intel Xeon).", "Together these used 18 vCPU-minutes."]}}